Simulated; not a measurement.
{"formula": "Ba2SrTi3O9", "space_group": "Cmm2", "property": "Bader charges", "method": {"name": "r²SCAN, with Bader's analysis of the density", "program": "our DFT code", "known_error": "In our tests on over 100 crystals, our DFT code's and VASP's mean charges of an element differed by 0.01 e in the median, and by about 0.3 e at most, in perchlorates, where our DFT code's match a calculation with all the electrons."}, "notes": ["A Bader charge is not an oxidation state: in a salt it's usually smaller, and in an alloy it also counts how the atoms share the space.", "Our own script averages the atoms' charges, and gives any maximum of the density on a bond between two like atoms of a non-metal or metalloid to those atoms.", "The remaining notes are on the crystal's structure and ground state.", "The gap in r²SCAN is typically 20 to 30% too narrow, by our tests."], "structure": {"cell": {"a": 5.593, "b": 16.755, "c": 4.038}, "sites": [["Ba", "4e", 0, 0.333, 0], ["Sr", "2a", 0, 0, 0.0118], ["Ti", "2b", 0, 0.5, 0.5161], ["Ti", "4e", 0, 0.1647, 0.5159], ["O", "2b", 0, 0.5, 0.971], ["O", "4c", 0.25, 0.25, 0.4844], ["O", "4e", 0, 0.1629, 0.9717], ["O", "8f", 0.2469, 0.0817, 0.4788]], "relaxed_in": "r²SCAN", "starting_structure": "a calculated one from the Materials Project"}, "values": {"mean_charges_e": {"Ba": 1.57, "Sr": 1.64, "Ti": 2.31, "O": -1.3}, "mean_basin_volumes_Å3": {"Ba": 20.2, "Sr": 15.8, "Ti": 6.9, "O": 12.4}}, "ground_state": {"method": "r²SCAN", "program": "our DFT code", "energy_above_hull_meV_per_atom": 6, "magnetic_order": "none"}, "run_times": {"this_property": ["Our DFT code, r²SCAN single point with Bader charges (15 atoms, 224 k-points): 32 s on 4 vCPUs (AMD EPYC)."]}}